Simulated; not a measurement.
{"formula": "ScHfTi2Sb2", "space_group": "I4mm", "property": "relaxed structure and formation energy", "method": {"name": "r²SCAN", "program": "dft", "known_error": "On compounds other than oxides and halides in our tests, it missed measured formation enthalpies by 0.06 eV per atom and volumes by 1.6% on average. Its competing phases and elements may have used any of our builds. Put on one zero, their energies agreed within 0.13 meV per atom in nine of ten, but about one magnetic run in fifty ended in another state."}, "notes": ["A learned potential took the relaxation's first steps, and DFT finished it. No distortion of lower symmetry was looked for, except any that an order of spins or orbitals brings, so the crystal may be unstable against one.", "The values with spin–orbit coupling rest on a further run, with no atom moved and the spins started along c. All the others leave it out.", "The hull is built from a list of measured and predicted phases of these elements, in the same method. Most of those were relaxed by a learned potential and then loosely by DFT, which in a few left the potential's cell as it was.", "In our tests the cohesive energies of 22 transition metals missed by 0.4 eV per atom on average, and a compound carries its elements' errors in proportion.", "The states at the Fermi level are averaged over about 0.1 eV.", "A label such as Sb1 counts that element's sites, in the structure's order.", "Our list of phases has no other structure of this formula, so none was compared.", "r²SCAN can give a metal moments that are too large, or that the real one lacks, and can choose the wrong order."], "caution": "Some of these results are doubtful; see the notes after them.", "values": {"formation_energy_eV_per_atom": -0.696, "energy_above_hull_meV_per_atom": 6, "cohesive_energy_eV_per_atom": 4.84, "band_gap_eV": 0.0, "states_at_fermi_level_per_eV_per_atom": 0.46, "unenhanced_sommerfeld_coefficient_mJ_per_K2_per_mol_of_atoms": 1.1, "density_g_per_cm3": 7.56, "volume_Å3_per_atom": 20.61, "magnetic_order": "antiferromagnetic", "kind_of_order_is_decided_in_this_method": true, "net_moment_μB_per_formula_unit": 0.0, "formation_energy_with_spin_orbit_eV_per_atom": -0.694, "band_gap_with_spin_orbit_eV": 0.0, "states_at_fermi_level_with_spin_orbit_per_eV_per_atom": 0.47, "dimensions_of_bonding": 3, "is_polar": true, "nearest_neighbours_Å": {"Ti–Ti": 2.84, "Ti–Sb": 2.87, "Hf–Sb": 2.9, "Sc–Sb": 2.9}, "neighbours": {"Sc": "5 Sb (1 at 2.90 and 4 at 2.91 Å), 4 Ti at 3.37 Å and 4 Hf at 3.66 Å", "Hf": "5 Sb (4 at 2.90 and 1 at 2.94 Å), 4 Ti at 3.31 Å and 4 Sc at 3.66 Å", "Ti": "4 Ti at 2.84 Å, 4 Sb (2 at 2.87 and 2 at 2.89 Å), 2 Hf at 3.31 Å and 2 Sc at 3.37 Å [cuboctahedron]", "Sb1": "4 Ti at 2.89 Å, 4 Sc at 2.91 Å and 1 Hf at 2.94 Å", "Sb2": "4 Ti at 2.87 Å, 1 Sc at 2.90 Å and 4 Hf at 2.90 Å"}, "lowest_mixture_of_other_formulas": [{"formula": "HfTiSb", "space_group": "Pnma", "share_of_atoms": 0.5, "formation_energy_eV_per_atom": -0.589, "structure_is_from": "OQMD"}, {"formula": "ScTiSb", "space_group": "P4/nmm", "share_of_atoms": 0.5, "formation_energy_eV_per_atom": -0.815, "structure_is_from": "Alexandria"}], "energy_above_that_mixture_meV_per_atom": 6}, "structure": {"cell": {"a": 4.02, "c": 15.302}, "sites": [["Sc", "2a", 0, 0, 0], ["Hf", "2a", 0, 0, 0.3491], ["Ti", "4b", 0, 0.5, 0.1769], ["Sb", "2a", 0, 0, 0.5415], ["Sb", "2a", 0, 0, 0.8105]], "relaxed_in": "r²SCAN", "before_relaxation": {"source": "a calculated one, made by putting other elements into a structure from the Materials Project or the Crystallography Open Database and relaxing it with the learned potential PET-OMat", "space_group": "I4mm", "cell": {"a": 4.013, "c": 15.39}, "sites": [["Sc", "2a", 0, 0, 0], ["Hf", "2a", 0, 0, 0.3525], ["Ti", "4b", 0, 0.5, 0.1787], ["Sb", "2a", 0, 0, 0.5451], ["Sb", "2a", 0, 0, 0.8107]]}}, "notes_on_the_results": {"notes": ["The formation energy is relative to hcp Sc (ferromagnetic in r²SCAN, unlike the real metal; the moments lower that metal by about 40 meV per Sc atom), hcp Hf, ω-Ti (lower in r²SCAN than its usual form) and rhombohedral Sb.", "In its magnetic order, a distortion shifts atoms by up to 0.02 Å, which is averaged out in the structure that is given."]}, "run_times": {"relaxation_and_ground_state": ["The learned potential PET-MAD, first guess at the structure, which DFT may not use (6 atoms): 10 s on 4 vCPUs (Intel Xeon).", "r²SCAN single point, 24 runs: from 5 s (6 atoms, 64 k-points, spin-polarised) to 7.0 min (24 atoms, 288 k-points, spin-polarised) on 4 vCPUs, summing to 44 min.", "r²SCAN single point (24 atoms, 288 k-points, spin-polarised): 5.0 min on 16 vCPUs (Intel Xeon Platinum 8259CL).", "r²SCAN relaxation, 3 runs (spin-polarised, 5 steps): from 2.3 min (6 atoms, 400 k-points) to 5.5 min (24 atoms, 80 k-points) on 4 vCPUs, summing to 11 min.", "r²SCAN relaxation (24 atoms, 100 k-points, spin-polarised, 6 steps): 1.9 min on 16 vCPUs (Intel Xeon 6975P-C).", "r²SCAN single point (6 atoms, 243 k-points, spin-polarised, light settings): 3.5 min on 4 vCPUs (Intel Xeon 6975P-C).", "r²SCAN single point with band energies (24 atoms, 288 k-points, bands at 101 k-points, spin-polarised): 4.0 min on 16 vCPUs (Intel Xeon 6975P-C).", "r²SCAN single point with density of states (24 atoms, 45 k-points, 360-point k-mesh for the density of states, spin-polarised): 4.2 min on 4 vCPUs (Intel Xeon 6975P-C).", "r²SCAN+SOC single point with density of states (24 atoms, 45 k-points, 360-point k-mesh for the density of states): 3.3 min on 16 vCPUs (AMD EPYC).", "Together these used 7.9 vCPU-hours."]}}